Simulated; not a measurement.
{"formula": "K2CdBr4", "space_group": "P2_1", "property": "electric field gradients and quadrupole couplings", "method": {"name": "r²SCAN+rVV10", "program": "dft", "known_error": "In our tests on 74 crystals, 83 quadrupole couplings of various elements lay typically 10% from the measured ones, and within 25% four times in five, though small ones can be far off."}, "notes": ["The gradients are for atoms at rest. Vzz is the tensor's principal value of largest size. A coupling is the size of eQVzz/h, for the isotope's tabulated quadrupole moment Q (Stone, IAEA, INDC(NDS)-0833, 2021). A site's number counts its element's sites in the structure's order.", "The remaining notes are on the crystal's structure and ground state.", "The gap of a halide in r²SCAN+rVV10 is typically 25 to 35% too narrow, by our tests."], "caution": "The crystal's structure or ground state is in some doubt; see the notes after the results.", "values": {"sites": {"K1": {"Vzz_1e21_V_per_m2": -0.52, "asymmetry": 0.41, "isotope": "39K", "quadrupole_coupling_size_MHz": 0.764, "highest_NQR_line_MHz": 0.392}, "K2": {"Vzz_1e21_V_per_m2": -0.21, "asymmetry": 0.65, "isotope": "39K", "quadrupole_coupling_size_MHz": 0.309, "highest_NQR_line_MHz": 0.165}, "Cd": {"Vzz_1e21_V_per_m2": 4.53, "asymmetry": 0.77}, "Br1": {"Vzz_1e21_V_per_m2": 16.1, "asymmetry": 0.03, "Vzz_axis": "towards a neighbouring Cd", "isotope": "79Br", "quadrupole_coupling_size_MHz": 121, "highest_NQR_line_MHz": 60.3}, "Br2": {"Vzz_1e21_V_per_m2": 19.8, "asymmetry": 0.06, "Vzz_axis": "towards a neighbouring Cd", "isotope": "79Br", "quadrupole_coupling_size_MHz": 148, "highest_NQR_line_MHz": 74.1}, "Br3": {"Vzz_1e21_V_per_m2": 23.6, "asymmetry": 0.2, "Vzz_axis": "towards a neighbouring Cd", "isotope": "79Br", "quadrupole_coupling_size_MHz": 176, "highest_NQR_line_MHz": 88.8}, "Br4": {"Vzz_1e21_V_per_m2": 22.6, "asymmetry": 0.17, "Vzz_axis": "towards a neighbouring Cd", "isotope": "79Br", "quadrupole_coupling_size_MHz": 168, "highest_NQR_line_MHz": 84.6}}}, "structure": {"cell": {"a": 7.555, "b": 7.569, "c": 8.744, "beta": 107.83}, "sites": [["K", "2a", 0.2184, 0, 0.0592], ["K", "2a", 0.2469, 0.9916, 0.56], ["Cd", "2a", 0.2421, 0.5283, 0.808], ["Br", "2a", 0.0225, 0.2721, 0.2624], ["Br", "2a", 0.0203, 0.2583, 0.7522], ["Br", "2a", 0.4335, 0.5769, 0.6117], ["Br", "2a", 0.4442, 0.605, 0.0991]], "relaxed_in": "r²SCAN+rVV10", "starting_structure": "a guess, made by putting other elements into another crystal's structure, and relaxing or resizing it with learned potentials"}, "ground_state": {"method": "r²SCAN+rVV10", "program": "dft", "energy_above_hull_meV_per_atom": 39, "magnetic_order": "none"}, "notes_on_the_results": {"notes": ["By Löwdin's projections, Br2's p orbital along the axis of Vzz holds 1.80 electrons, and the two across it 1.94 each on average; Br3's p orbital along the axis of Vzz holds 1.79 electrons, and the two across it 1.95 each on average; Br4's p orbital along the axis of Vzz holds 1.80 electrons, and the two across it 1.95 each on average. These counts move charge from anions to cations, so they compare only between sites with like neighbours, and to about 0.03 electron. In our tests an imbalance of under 0.2 electron followed the gradient poorly.", "The remaining notes are on the crystal's structure and ground state.", "Learned potentials relaxed some other structures of this formula and put them higher, and DFT didn't calculate them, so one may still be lower."]}, "run_times": {"this_property": ["r²SCAN+rVV10 single point with electric field gradients (14 atoms, 90 k-points): 17 s on 16 vCPUs (Intel Xeon).", "r²SCAN+rVV10 single point (14 atoms, 90 k-points): 22 s on 16 vCPUs (Intel Xeon).", "Together these used 10 vCPU-minutes."]}}